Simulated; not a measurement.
{"formula": "NiCo2Te6", "space_group": "P-31m", "property": "one free layer's structure and bands, and the energy to peel it off the crystal", "method": {"name": "r²SCAN+rVV10", "program": "dft", "known_error": "In our tests its exfoliation energies lay within the wide scatter of measurements for three crystals and 35% under the one measurement for a fourth, and of gapless layers only graphene has been compared, whose work function it put 0.3 eV too low."}, "notes": ["Energies are for each Å² that the layer has in the crystal.", "The layer's values leave out spin–orbit coupling.", "The shortest contact between the crystal's layers is Te–Te.", "The layer was relaxed with about 14 Å of vacuum between its images, keeping its symmetry, and wasn't tested for distortions or unstable vibrations. Its cell is converged to about 0.3% by its stress, with any steps made between relaxations in fixed cells.", "The space group and the ground state are the bulk crystal's, as are the sizes of the errors in the later notes, though their warnings about the method hold for the layer too."], "values": {"exfoliation_energy_meV_per_Å2": 36.8, "exfoliation_energy_meV_per_atom": 153, "layer_band_gap_eV": 0.0, "layer_states_at_fermi_level_per_eV_per_atom": 0.38, "layer_work_function_eV": 5.09, "layer_magnetic_order": "none", "layer_thickness_between_outermost_nuclei_Å": 2.89, "layer_strain_when_freed_percent": -4.6, "layer_spacing_in_the_crystal_Å": 5.42, "shortest_contact_between_layers_Å": 3.55}, "structure": {"free_layer": {"layer_group_in_its_standard_setting": "p-31m", "cell": {"a": 6.274, "b": 6.274, "gamma": 120.0}, "columns": ["element", "x", "y", "height_Å"], "atoms": [["Ni", 0.0, 0.0, 0.0], ["Co", 0.3333, 0.6667, 0.0], ["Co", 0.6667, 0.3333, 0.0], ["Te", 0.0, 0.3349, -1.443], ["Te", 0.3349, 0.0, -1.443], ["Te", 0.6651, 0.6651, -1.443], ["Te", 0.0, 0.6651, 1.443], ["Te", 0.3349, 0.3349, 1.443], ["Te", 0.6651, 0.0, 1.443]], "relaxed_in": "r²SCAN+rVV10"}, "bulk_crystal": {"cell": {"a": 6.573, "c": 5.424}, "sites": [["Ni", "1a", 0, 0, 0], ["Co", "2c", "1/3", "2/3", 0], ["Te", "6k", 0.3374, 0, 0.239]], "relaxed_in": "r²SCAN+rVV10", "starting_structure": "a calculated one from the Alexandria database"}}, "ground_state": {"method": "r²SCAN+rVV10", "program": "dft", "energy_above_hull_meV_per_atom": 5, "magnetic_order": "none"}, "run_times": {"this_property": ["r²SCAN+rVV10 single point, 9 runs (9 atoms): from 11 s to 34 s (both of those: 972 k-points) on 16 vCPUs (AMD EPYC), summing to 2.9 min.", "r²SCAN+rVV10 single point, 2 runs (9 atoms, 81 k-points, cell with vacuum): 14 to 17 s each on 4 vCPUs (AMD EPYC).", "r²SCAN+rVV10 relaxation in a fixed cell, 5 runs (9 atoms, 81 k-points, cell with vacuum): from 8 s to 12 s (both of those: 4 steps) on 16 vCPUs (AMD EPYC), summing to 52 s.", "r²SCAN+rVV10 single point with band energies (9 atoms, 81 k-points, bands at 68 k-points, cell with vacuum): 14 s on 16 vCPUs (AMD EPYC).", "Together these used 65 vCPU-minutes."]}}